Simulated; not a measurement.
{"material": "amorphous Ni₃₈Co₃₀Fe₂₀B₁₂", "nominal_atomic_percent": {"B": 12.0, "Co": 30.0, "Fe": 20.0, "Ni": 38.0}, "how_its_cells_were_made": "The learned potential PET-OMat-S 1.0 cooled 4 melts of about 100 atoms (starting temperature 2700 to 3000 K) at 74 to 82 K/ps, with its pressure corrected to DFT's, to 45% of their starting temperature, and then to 300 K in a few ps. VASP, in r²SCAN at one k-point, with collinear spin from a ferromagnetic start, then relaxed each glass's atoms and volume at 0 K. So fast a quench leaves more disorder than a real glass has, and the composition may really crystallise or unmix.", "cell": "Number 4 of 4. One cell's values scatter about the glass's.", "atoms_in_the_cell": {"B": 12, "Co": 30, "Fe": 20, "Ni": 38}, "structure": {"method": "A learned potential's quench, relaxed in r²SCAN by VASP.", "cubic_cell_side_angstrom": 10.128, "positions_angstrom": {"B": [[6.08, 2.78, 0.11], [4.56, 7.65, 0.04], [8.12, 0.53, 0.28], [7.27, 10.01, 1.85], [1.4, 3.79, 2.12], [4.13, 2.13, 2.76], [1.2, 0.54, 7.76], [8.63, 4.16, 2.75], [10.01, 5.42, 7.86], [5.58, 3.05, 1.93], [9.51, 6.84, 4.44], [7.52, 1.84, 7.02]], "Co": [[1.94, 4.23, 4.07], [2.9, 0.05, 6.48], [7.74, 0.22, 8.41], [8.84, 7.05, 8.84], [9.32, 9.86, 1.68], [0.85, 5.53, 5.84], [8.62, 4.93, 9.37], [0.6, 0.61, 5.75], [3.79, 8.12, 7.91], [1.67, 7.0, 4.24], [5.54, 7.36, 6.36], [9.68, 8.85, 4.58], [9.8, 4.14, 1.12], [5.92, 1.17, 2.8], [2.39, 1.97, 4.88], [8.66, 2.24, 5.31], [4.15, 2.08, 0.68], [6.54, 6.65, 1.27], [3.06, 6.4, 6.4], [0.01, 5.43, 3.28], [3.82, 9.56, 0.18], [4.89, 5.29, 7.41], [0.58, 3.26, 5.86], [7.1, 3.3, 3.73], [3.21, 8.05, 2.74], [0.44, 7.93, 2.49], [5.53, 7.24, 3.55], [3.85, 8.32, 5.1], [1.87, 5.84, 1.93], [8.15, 10.05, 6.04]], "Fe": [[8.05, 2.12, 1.87], [7.67, 5.9, 3.25], [8.66, 4.75, 5.14], [10.0, 0.45, 9.58], [9.56, 1.59, 7.49], [3.39, 5.95, 9.2], [1.93, 9.23, 8.86], [1.49, 8.38, 6.15], [3.29, 4.08, 5.99], [7.29, 4.33, 1.11], [4.28, 0.56, 4.56], [6.16, 6.58, 9.08], [9.01, 6.52, 1.21], [3.95, 0.7, 8.46], [5.75, 8.96, 9.01], [3.96, 3.33, 8.56], [2.03, 9.63, 4.01], [6.26, 9.23, 4.48], [2.33, 7.62, 0.45], [5.9, 5.39, 5.08]], "Ni": [[3.5, 3.99, 2.26], [0.31, 3.28, 8.98], [2.18, 1.99, 2.48], [8.67, 3.77, 7.35], [1.59, 9.86, 1.36], [0.13, 8.27, 0.02], [4.18, 6.37, 1.48], [7.37, 5.79, 7.08], [5.49, 9.85, 6.77], [4.92, 4.46, 0.34], [6.4, 1.44, 5.22], [7.62, 7.38, 5.1], [5.58, 4.94, 2.74], [2.07, 1.49, 9.65], [8.08, 0.47, 3.68], [0.28, 1.95, 1.13], [5.58, 8.85, 1.72], [8.14, 2.4, 9.55], [1.28, 7.06, 8.04], [6.16, 0.75, 0.34], [9.42, 7.06, 6.52], [7.89, 8.25, 2.79], [0.77, 5.75, 9.88], [6.55, 4.12, 8.73], [2.27, 3.88, 0.21], [3.75, 0.19, 2.33], [5.98, 1.86, 8.3], [2.1, 2.25, 7.34], [6.45, 3.51, 6.37], [0.28, 0.78, 3.36], [4.41, 2.04, 6.48], [7.73, 8.59, 0.25], [9.83, 9.14, 7.67], [4.76, 3.16, 4.31], [3.69, 5.81, 4.01], [7.42, 8.24, 7.41], [1.86, 4.66, 7.86], [10.06, 3.03, 3.45]]}}, "density": {"method": "The volume that VASP's r²SCAN gave after the learned potential's quench.", "known_error": "Against 31 measured amorphous metals it was 3% high on average, and its root-mean-square error in a change was 9%.", "g_per_cm3": 8.38}}